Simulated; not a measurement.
{"formula": "C6H17GeN3S3", "space_group": "P-1", "property": "electric field gradients and quadrupole couplings", "method": {"name": "r²SCAN+rVV10", "program": "dft", "known_error": "In our tests on 74 crystals, 83 quadrupole couplings of various elements lay typically 10% from the measured ones, and within 25% four times in five, though small ones can be far off."}, "notes": ["The gradients are for atoms at rest. Vzz is the tensor's principal value of largest size. A coupling is the size of eQVzz/h, for the isotope's tabulated quadrupole moment Q (Stone, IAEA, INDC(NDS)-0833, 2021). A site's number counts its element's sites in the structure's order.", "Our tests had no ²H, and no ¹⁴N in a molecule. Where water or a CH₃, NH₃ or NH₄ group turns, a measured coupling is an average, and can be far smaller.", "The remaining notes are on the crystal's structure and ground state.", "In a crystal of molecules, the gap in r²SCAN+rVV10 was typically 35 to 45% narrower than by G₀W₀ in our tests."], "structure": {"cell": {"a": 7.407, "b": 8.076, "c": 10.282, "alpha": 73.72, "beta": 76.42, "gamma": 89.21}, "sites": [["N", "2i", 0.0542, 0.2967, 0.1547], ["N", "2i", 0.1741, 0.9342, 0.2774], ["N", "2i", 0.3477, 0.6932, 0.4653], ["H", "2i", 0.0399, 0.609, 0.8287], ["H", "2i", 0.038, 0.8888, 0.1296], ["H", "2i", 0.0709, 0.2158, 0.6081], ["H", "2i", 0.0772, 0.5851, 0.5652], ["H", "2i", 0.104, 0.6694, 0.31], ["H", "2i", 0.1179, 0.8466, 0.9121], ["H", "2i", 0.1395, 0.9117, 0.7296], ["H", "2i", 0.1309, 0.3429, 0.0512], ["H", "2i", 0.1429, 0.2856, 0.2212], ["H", "2i", 0.114, 0.8052, 0.558], ["H", "2i", 0.2164, 0.0543, 0.0619], ["H", "2i", 0.3742, 0.5957, 0.4156], ["H", "2i", 0.4178, 0.8306, 0.1796], ["H", "2i", 0.4004, 0.6554, 0.554], ["H", "2i", 0.4062, 0.1612, 0.6504], ["H", "2i", 0.4418, 0.0466, 0.1831], ["H", "2i", 0.4174, 0.9536, 0.4347], ["Ge", "2i", 0.4657, 0.5152, 0.8512], ["C", "2i", 0.0404, 0.8706, 0.8313], ["C", "2i", 0.0791, 0.7699, 0.3655], ["C", "2i", 0.1021, 0.996, 0.1523], ["C", "2i", 0.1428, 0.71, 0.4996], ["C", "2i", 0.3752, 0.9197, 0.2437], ["C", "2i", 0.4457, 0.8604, 0.3744], ["S", "2i", 0.2274, 0.3939, 0.8184], ["S", "2i", 0.3494, 0.3443, 0.3455], ["S", "2i", 0.3767, 0.6695, 1.0075]], "relaxed_in": "r²SCAN+rVV10", "starting_structure": "a measured one from the Crystallography Open Database"}, "values": {"sites": {"N1": {"Vzz_1e21_V_per_m2": 2.21, "asymmetry": 0.26, "Vzz_axis": "towards a neighbouring C", "isotope": "14N", "quadrupole_coupling_size_MHz": 1.09, "highest_NQR_line_MHz": 0.89}, "N2": {"Vzz_1e21_V_per_m2": -11.5, "asymmetry": 0.03, "Vzz_axis": "at 72° to its shortest bond (to C)", "isotope": "14N", "quadrupole_coupling_size_MHz": 5.67, "highest_NQR_line_MHz": 4.3}, "N3": {"Vzz_1e21_V_per_m2": -1.9, "asymmetry": 0.71, "Vzz_axis": "at 33° to the line to its nearest atom, an H", "isotope": "14N", "quadrupole_coupling_size_MHz": 0.939, "highest_NQR_line_MHz": 0.872}, "H1": {"Vzz_1e21_V_per_m2": 2.36, "asymmetry": 0.03, "isotope": "2H", "quadrupole_coupling_size_MHz": 0.163, "highest_NQR_line_MHz": 0.123}, "H2": {"Vzz_1e21_V_per_m2": 2.56, "asymmetry": 0.07, "isotope": "2H", "quadrupole_coupling_size_MHz": 0.177, "highest_NQR_line_MHz": 0.136}, "H3": {"Vzz_1e21_V_per_m2": 2.7, "asymmetry": 0.06, "isotope": "2H", "quadrupole_coupling_size_MHz": 0.186, "highest_NQR_line_MHz": 0.143}, "H4": {"Vzz_1e21_V_per_m2": 2.72, "asymmetry": 0.04, "isotope": "2H", "quadrupole_coupling_size_MHz": 0.188, "highest_NQR_line_MHz": 0.143}, "H5": {"Vzz_1e21_V_per_m2": 2.46, "asymmetry": 0.06, "isotope": "2H", "quadrupole_coupling_size_MHz": 0.17, "highest_NQR_line_MHz": 0.13}, "H6": {"Vzz_1e21_V_per_m2": 2.64, "asymmetry": 0.06, "isotope": "2H", "quadrupole_coupling_size_MHz": 0.183, "highest_NQR_line_MHz": 0.14}, "H7": {"Vzz_1e21_V_per_m2": 2.73, "asymmetry": 0.08, "isotope": "2H", "quadrupole_coupling_size_MHz": 0.189, "highest_NQR_line_MHz": 0.145}, "H8": {"Vzz_1e21_V_per_m2": 2.47, "asymmetry": 0.02, "isotope": "2H", "quadrupole_coupling_size_MHz": 0.171, "highest_NQR_line_MHz": 0.129}, "H9": {"Vzz_1e21_V_per_m2": 2.61, "asymmetry": 0.01, "isotope": "2H", "quadrupole_coupling_size_MHz": 0.18, "highest_NQR_line_MHz": 0.136}, "H10": {"Vzz_1e21_V_per_m2": 2.73, "asymmetry": 0.06, "isotope": "2H", "quadrupole_coupling_size_MHz": 0.188, "highest_NQR_line_MHz": 0.144}, "H11": {"Vzz_1e21_V_per_m2": 2.6, "asymmetry": 0.05, "isotope": "2H", "quadrupole_coupling_size_MHz": 0.18, "highest_NQR_line_MHz": 0.137}, "H12": {"Vzz_1e21_V_per_m2": 2.45, "asymmetry": 0.01, "isotope": "2H", "quadrupole_coupling_size_MHz": 0.169, "highest_NQR_line_MHz": 0.127}, "H13": {"Vzz_1e21_V_per_m2": 2.54, "asymmetry": 0.04, "isotope": "2H", "quadrupole_coupling_size_MHz": 0.176, "highest_NQR_line_MHz": 0.134}, "H14": {"Vzz_1e21_V_per_m2": 2.56, "asymmetry": 0.03, "isotope": "2H", "quadrupole_coupling_size_MHz": 0.177, "highest_NQR_line_MHz": 0.134}, "H15": {"Vzz_1e21_V_per_m2": 2.71, "asymmetry": 0.08, "isotope": "2H", "quadrupole_coupling_size_MHz": 0.187, "highest_NQR_line_MHz": 0.144}, "H16": {"Vzz_1e21_V_per_m2": 2.6, "asymmetry": 0.07, "isotope": "2H", "quadrupole_coupling_size_MHz": 0.18, "highest_NQR_line_MHz": 0.138}, "H17": {"Vzz_1e21_V_per_m2": 2.68, "asymmetry": 0.08, "isotope": "2H", "quadrupole_coupling_size_MHz": 0.185, "highest_NQR_line_MHz": 0.142}, "Ge": {"Vzz_1e21_V_per_m2": 7.78, "asymmetry": 0.78, "isotope": "73Ge", "quadrupole_coupling_size_MHz": 36.9, "highest_NQR_line_MHz": 5.83}, "C1": {"Vzz_1e21_V_per_m2": 3.61, "asymmetry": 0.24}, "C2": {"Vzz_1e21_V_per_m2": 1.93, "asymmetry": 0.55}, "C3": {"Vzz_1e21_V_per_m2": 2.16, "asymmetry": 0.64}, "C4": {"Vzz_1e21_V_per_m2": 3.66, "asymmetry": 0.18}, "C5": {"Vzz_1e21_V_per_m2": 2.23, "asymmetry": 0.6}, "C6": {"Vzz_1e21_V_per_m2": 3.85, "asymmetry": 0.14}, "S1": {"Vzz_1e21_V_per_m2": 15.3, "asymmetry": 0.12, "isotope": "33S", "quadrupole_coupling_size_MHz": 25.6, "highest_NQR_line_MHz": 12.8}, "S2": {"Vzz_1e21_V_per_m2": 14.9, "asymmetry": 0.06, "isotope": "33S", "quadrupole_coupling_size_MHz": 25.1, "highest_NQR_line_MHz": 12.5}, "S3": {"Vzz_1e21_V_per_m2": -14.7, "asymmetry": 0.71, "isotope": "33S", "quadrupole_coupling_size_MHz": 24.6, "highest_NQR_line_MHz": 13.3}}}, "ground_state": {"method": "r²SCAN+rVV10", "program": "dft", "energy_above_hull_meV_per_atom": 87, "magnetic_order": "none"}, "notes_on_the_results": {"notes": ["By Löwdin's projections, N1's p orbital along the axis of Vzz holds 1.26 electrons, and the two across it 1.41 each on average; N2's p orbital along the axis of Vzz holds 1.70 electrons, and the two across it 1.13 each on average; N3's p orbital along the axis of Vzz holds 1.40 electrons, and the two across it 1.27 each on average. These counts move charge from anions to cations, so they compare only between sites with like neighbours, and to about 0.03 electron. In our tests such counts followed large changes of a gradient, but not always those of about 10%."]}, "run_times": {"this_property": ["r²SCAN+rVV10 single point with electric field gradients (60 atoms, 75 k-points): 26 s on 16 vCPUs (AMD EPYC).", "r²SCAN+rVV10 single point (60 atoms, 75 k-points): 42 s on 16 vCPUs (AMD EPYC).", "Together these used 18 vCPU-minutes."]}}